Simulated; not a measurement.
{"formula": "Ba2TeSe2", "space_group": "I4/mmm", "property": "point defect", "of": {"defect": "Ba vacancy"}, "method": {"name": "r²SCAN+rVV10 supercell at one k-point, searched from several starting structures in PBEsol, corrected for its size, and set against HSE06's band edges", "program": "VASP 6.6.1, with our DFT code for the band edges and the permittivity, and pydefect 0.10.1 for the correction"}, "notes": ["Charges from +2 to −2 were calculated, in a supercell of 50 atoms whose images lie 11.0 Å apart. There, at one mean-value k-point, away from Γ, VASP relaxed eleven defect structures with PBEsol, and then, with r²SCAN+rVV10, the best at each charge that the defect held. A relaxation stops, often at its first step in the second functional, once it is predicted to gain under 4 meV more in the first or 8 meV in the second, and that gain is counted. One that runs out of steps may have up to 50 meV left. The size correction (after Kumagai and Oba) uses a static permittivity of 12 to 27 by axis.", "Two or more of the vacancy's holes can bond the anions around it in many ways, and the search began from few of those. In our tests on cations' vacancies a wider one lowered some states by over 1 eV, and changed the stable charges of 25 of 38, mostly by adding a positive one low in the gap. So at the charges that hold that many holes the energy may be too high, and a stable charge or a level may be missing or wrong. Whether a charge more positive than −1 is stable isn't known, since that turns on an energy that this method can't give.", "Each charge's spin was chosen at a k-point that splits degenerate levels, and in PBEsol unless another came close there, so a higher one may be the true one.", "The remaining notes are on the crystal's structure and ground state.", "The gap in r²SCAN+rVV10 is typically 20 to 30% too narrow, by our tests."], "caution": "Some of these results are doubtful; see the notes after them.", "structure": {"cell": {"a": 4.527, "c": 16.624}, "sites": [["Ba", "4e", 0, 0, 0.3676], ["Te", "2a", 0, 0, 0], ["Se", "4e", 0, 0, 0.1709]], "relaxed_in": "r²SCAN+rVV10", "starting_structure": "a calculated one from the Alexandria database"}, "values": {"host_band_gap_eV": 1.97, "stable_charges": null, "transition_levels": [{"charges": "-1/-2", "above_valence_band_eV": null, "below_conduction_band_eV": null}], "formation_energy_with_fermi_level_at_valence_band_top_eV": {"-1": null, "-2": 2.38}, "formation_energy_with_fermi_level_in_mid_gap_eV": 0.42, "growth_for_these_energies": {"favours_the_defect": "most", "chemical_potentials_from_elements_at_0_K_eV": {"Ba": -4.6}, "in_equilibrium_with": ["the phases into which the crystal would decompose, in its place", "elemental Te", "solid BaSe from the Materials Project", "solid BaTeSe₃ (structure by analogy)"]}, "opposite_growth": {"chemical_potentials_from_elements_at_0_K_eV": {"Ba": -4.34}, "in_equilibrium_with": ["the phases into which the crystal would decompose, in its place", "elemental Te", "solid BaTe₃ from the Materials Project"], "adds_to_formation_energy_eV": 0.26}}, "ground_state": {"method": "r²SCAN+rVV10", "program": "our DFT code", "energy_above_hull_meV_per_atom": 30, "magnetic_order": "none"}, "notes_on_the_results": {"notes": ["Aligned by the mean electrostatic potential, HSE06's valence-band top lies 0.29 eV below r²SCAN+rVV10's, and its conduction-band bottom 0.19 eV above r²SCAN+rVV10's, whose gap is 1.49 eV with the supercell's settings. These values leave out spin–orbit coupling, which narrows the ground state's gap by 0.09 eV. Unless it is said below, a deep level stays put while those edges move, so its depth changes by that edge's shift.", "The level (−1/−2) isn't settled: at a charge of −1, its hole might trap itself in so polar a crystal, and no distortion that would trap it was calculated. At a charge of 0 the hole has a wide orbital made of the band's own states, so that hole's energy is counted from the valence-band top, and moves with it from r²SCAN to HSE06.", "At a charge of 0, with two unpaired electrons, its 5 nearest Se (at first 3.27 Å away) move about 0.05 Å outwards, and its 4 nearest Te (at first 3.88 Å away) move by under 0.05 Å on average. At a charge of −2, its 5 nearest Se (at first 3.27 Å away) move about 0.1 Å outwards, and its 4 nearest Te (at first 3.88 Å away) move by under 0.05 Å on average.", "These energies put the crystal 30 meV per atom above its competing phases of other formulas, so it is taken as level with them, which narrows the chemical potentials' range or fixes them.", "These further numbers aren't settled. A state at a charge of −1 isn't counted, since a carrier might trap itself more deeply. If it is counted, then by r²SCAN+rVV10's own states, at 0, −1 and −2, the metastable (−1/−2) lies 0.15 eV above the valence-band top, and (0/−2) lies 0.21 eV above the valence-band top. A carrier in a wide orbital is counted from its band edge there, and moves with it from r²SCAN to HSE06. The energy of so spread a hole depends on the cell. At its one k-point, the perfect crystal's highest filled level lies 0.17 eV below the valence-band top.", "These numbers aren't settled, and are only for information. The charges that came out stable are 0 and −2. With the Fermi level at the valence-band top, the formation energy came out at 1.97 eV at a charge of 0 and 2.25 eV or less at −1. A bound isn't a run's energy, but that of the next charge with a weakly bound carrier added. Counted from the valence-band top, the runs put the level (0/−2) at 0.21 eV.", "With the Fermi level less than 0.77 eV below the conduction-band bottom its energy is below zero, so it would form until it had pushed the Fermi level back."], "on_the_method": {"known_error": "This sort of defect wasn't checked systematically, but donors' levels deeper than 0.1 eV were 0.4 eV from measured ones on average, and anion vacancies' 0.6 eV; formation energies were 0.5 eV off for Schottky and Frenkel pairs, nearly all in halides, and a like calculation of neutral oxygen vacancies was 0.8 eV off."}}, "run_times": {"this_property": ["Our DFT code, r²SCAN single point, 2 runs (5 atoms): 6 s (75 k-points) and 6 s (243 k-points) on 4 vCPUs (AMD EPYC).", "Our DFT code, r²SCAN single point with band energies, 3 runs (5 atoms, 75 k-points): from 7 s (bands at 16 k-points) to 11 s (bands at 56 k-points) on 4 vCPUs (AMD EPYC), summing to 25 s.", "Our DFT code, HSE06 single point with band energies (5 atoms, 75 k-points, bands at 5 k-points): 60 s on 16 vCPUs (Intel Xeon).", "Our DFT code, r²SCAN single point with band energies (5 atoms, 147 k-points, bands at 4 k-points): 6 s on 4 vCPUs (Intel Xeon).", "Our DFT code, r²SCAN DFPT Γ-point phonons, permittivity and Born charges with their ground state (5 atoms, 100 k-points, 600-point k-mesh for the density and further k-points of its own for the field's response): 98 s on 4 vCPUs (Intel Xeon).", "pydefect, finite-size charge corrections, 10 runs: 2 to 3 s each on 4 vCPUs (AMD EPYC), summing to 27 s.", "Its runs, timed or not, include those on the perfect crystal, and any on an element, but not those behind its hull of competing phases."]}}